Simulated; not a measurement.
{"formula": "La8CoIrPt2", "space_group": "P2/m", "property": "orbital make-up of the electronic states", "method": {"name": "r²SCAN, with Löwdin's projections of the states", "program": "our DFT code", "known_error": "In our tests on 61 crystals, our DFT code and VASP agreed within 0.05 eV on a centre and 1 point on a share nine times in ten, but another choice of orbitals often changes a share by 10 to 60% of itself, and typically moves a centre by 0.1 eV, or by 0.3 for an early metal's d and 0.7 for a metal's p."}, "notes": ["Our DFT code projects the states on free atoms' orbitals, made orthogonal by Löwdin's method, and our own script averages over energy, so counts and shares are approximate.", "A shell's centre is the mean energy of the middle 80% of its filled states, over all its element's atoms, and its marks are the means around their 10% and 90% points. Its count includes its share of the bonds, so a formally empty shell has one too.", "Energies are from the Fermi level, and states are counted down to −12 eV, or −17 for La 5d. A shell may have gaps between its marks, so its centre is a mean and needn't be a level. Weight in a distant band can pull a mark far out, and the centre too.", "Densities of states are of both spins, and are converged to about 5%, except beside narrow peaks and in dips. Those at the Fermi level are averaged over about 0.1 eV, so beside a steep edge they take in its tail.", "The rest of the states lies in shells that aren't named, such as most elements' outer s, or in no orbital, as between the atoms. Most metals' empty p shells aren't projected on, so their neighbours' counts and shares take in part of that weight.", "The d shell of La is wide enough to take in part of the neighbours' states, so its weight in the filled states and at the Fermi level can be too high.", "The f shell of La is empty in the free atom, so its count is mixed in from other states, and its weight in the filled states and at the Fermi level depends much on the projection.", "These states are calculated without spin–orbit coupling, which would split Ir 5d and Pt 5d.", "The remaining notes are on the crystal's structure and ground state.", "r²SCAN puts the magnetic metals Cr, Fe and Co too low in energy beside many of their compounds, so one that has been made can seem unstable, most of all where that element is among its competing phases."], "structure": {"cell": {"a": 6.477, "b": 8.661, "c": 6.955, "beta": 91.5}, "sites": [["La", "2m", 0.3714, 0, 0.2486], ["La", "2n", 0.3772, 0.5, 0.2497], ["La", "4o", 0.1277, 0.2411, 0.7765], ["Co", "1a", 0, 0, 0], ["Ir", "1b", 0, 0.5, 0], ["Pt", "2l", 0.5, 0.2494, 0.5]], "relaxed_in": "r²SCAN", "starting_structure": "a calculated one from the Alexandria database"}, "values": {"filled_shells": {"La 5d": {"electrons_per_atom": 2.1, "centre_eV": -1.84, "lower_mark_eV": -4.0, "upper_mark_eV": -0.2}, "La 4f": {"electrons_per_atom": 0.2, "centre_eV": -2.1, "lower_mark_eV": -4.0, "upper_mark_eV": -0.2}, "Co 3d": {"electrons_per_atom": 7.9, "centre_eV": -1.75, "lower_mark_eV": -2.0, "upper_mark_eV": -1.4}, "Ir 5d": {"electrons_per_atom": 7.9, "centre_eV": -2.93, "lower_mark_eV": -3.4, "upper_mark_eV": -2.4}, "Pt 5d": {"electrons_per_atom": 8.8, "centre_eV": -3.92, "lower_mark_eV": -4.3, "upper_mark_eV": -3.5}}, "states_at_the_fermi_level_per_eV_per_atom": 0.7, "mean_states_per_eV_per_atom_in_ranges_from_the_fermi_level": {"−1.5 to 0 eV": 0.75, "−0.3 to 0 eV": 0.84, "0 to 0.3 eV": 0.82, "0 to 1.5 eV": 1.4}, "shares_at_the_fermi_level_percent": {"La 5d": 72, "La 4f": 7, "Co 3d": 2, "Pt 5d": 2, "Ir 5d": 1, "the rest": 16}, "states_at_the_fermi_level_per_eV_per_atom_of_its_element": {"La 5d": 0.75, "La 4f": 0.073, "Co 3d": 0.21, "Ir 5d": 0.094, "Pt 5d": 0.078}}, "ground_state": {"method": "r²SCAN", "program": "our DFT code", "energy_above_hull_meV_per_atom": 79, "magnetic_order": "none"}, "notes_on_the_results": {"notes": ["Within 1.5 eV of the Fermi level the density of states, per eV and atom and averaged over about 0.1 eV, is highest (1.95) at the upper end of that range. Within 1.5 eV of the Fermi level it is lowest (0.45) at −0.80 eV."]}, "run_times": {"this_property": ["Our DFT code, r²SCAN single point with density of states (12 atoms, 120 k-points, 800-point k-mesh for the density of states): 70 s on 16 vCPUs (AMD EPYC)."]}}